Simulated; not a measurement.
{"formula": "Gd6Mg23C", "space_group": "Fm-3m", "property": "magnetic ground state among collinear orders", "method": {"name": "r²SCAN", "program": "dft", "known_error": "On compounds whose moments are Gd's in our tests, it told rightly whether a magnet has a net moment or is an antiferromagnet in 74 of 88, and gave a net moment to 14 of the 68 antiferromagnets. Its competing phases and elements may have used any of our builds. Put on one zero, their energies agreed within 0.13 meV per atom in nine of ten, but about one magnetic run in fifty ended in another state."}, "notes": ["The moments are spins alone, and a site's is that within a sphere whose radius is about 0.4 of its atom's shortest bond.", "r²SCAN can choose the wrong magnetic order in a metal."], "caution": "Some of these results are doubtful; see the notes after them.", "structure": {"cell": {"a": 14.257}, "sites": [["Gd", "24e", 0.3213, 0, 0], ["Mg", "4a", 0, 0, 0], ["Mg", "24d", 0, 0.25, 0.25], ["Mg", "32f", 0.12, 0.12, 0.12], ["Mg", "32f", 0.329, 0.329, 0.329], ["C", "4b", 0.5, 0.5, 0.5]], "relaxed_in": "r²SCAN", "starting_structure": "a measured one from the Crystallography Open Database"}, "values": {"magnetic_order": "antiferromagnetic", "kind_of_order_is_decided_in_this_method": true, "net_moment_μB_per_formula_unit": 0.0, "site_moments_μB": {"Gd": [7.11, -7.11], "C": [0.25, -0.25]}, "list_of_orders": [{"order": "the ground state's order (spins opposed in none of the Gd–Gd pairs at 3.59 Å and 2/3 at 6.50 Å)", "energy_meV_per_magnetic_atom": -11.2}, {"order": "spins opposed in none of the Gd–Gd pairs at 3.59 Å and half at 6.50 Å", "energy_meV_per_magnetic_atom": -0.6}, {"order": "parallel spins", "energy_meV_per_magnetic_atom": 0}, {"order": "spins opposed in 1/3 of the Gd–Gd pairs at 3.59 Å and 1/3 at 6.50 Å", "energy_meV_per_magnetic_atom": 12.5}]}, "ground_state": {"method": "r²SCAN", "program": "dft", "energy_above_hull_meV_per_atom": 0}, "notes_on_the_results": {"notes": ["By their coarse meshes of k-points, the list's energies can be several meV off.", "Spins are parallel out to 5.09 Å, and opposed in 2/3 of the Gd–Gd pairs at 6.48 Å and in 2/3 at 7.41 Å. The spins form (100) layers 2.0 to 2.5 Å apart, three up and three down.", "This is the lowest state found from 11 collinear starts. The list's distances and energies, per Gd, are from rougher runs with fewer k-points, on the structure relaxed from parallel spins. With the two compared states relaxed and with the full k-points, this state lies 13.6 meV per Gd below parallel spins. The list leaves out further states, from +19.6 up.", "In its magnetic order, a distortion strains the crystal by up to 0.3%, which is averaged out in the structure that is given."]}}